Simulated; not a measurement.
{"series": "A free film of tetragonal (P4₂/nmc) Hf0.5Zr0.5O2 with (101) faces, 6 layers of cations thick, at its crystal's own lattice, with both faces ended alike, doped with 1 × (2 N for O and 1 O vacancy) in the cell", "what_changes": "the ending", "about": "These values are gathered from the members' own records, and the series may have further members that aren't given here. A pair of members is compared in the methods that have both. The methods disagree on it if two put it in opposite orders, each by more than any stated margin, and it's otherwise too close to tell if one is within that margin. Signs are counted likewise. A percentage is null where the mean size is within the margin. Agreement between methods doesn't show that they're right.", "quantities": [{"quantity": "the segregation energy from the middle to the top layer, in eV for each atom of the first-named dopant", "methods_and_checks": ["Single points, in VASP unless another code is named, on r²SCAN+rVV10 structures that the learned potential PET-MAD searched, at 0 K with static nuclei. One-shot HSE06 is HSE06's energy and levels on r²SCAN+rVV10's orbitals, without self-consistency. Each member is in the lowest form that was found to keep its phase and its dopants' depth, and their sites in those needn't be alike. r²SCAN+rVV10's segregation energies, against 4 estimated from annealed surfaces (Y in ZrO2 and Al2O3, Ca in MgO and Mg in Al2O3): 143% off on average (our mark is 50%), and 3 are too large in size; 4 of 4 have the right sign. This missed our marks. Their trends across dopants, and the solution energies, are unchecked. A search with twice the effort, from another seed, found a lower form, by over 0.05 eV a cell, in 3 of 35 of the dopants' depths that keep their phase. The largest gain was 1.05 eV a cell, or 70% of their mean solution energy."], "members": [{"member": "bare", "note": "Its record lists doubts. With the dopants in the middle, the bonds of a face's layer change by 0.37 Å, though the film passes our mark, so the values that count from it include that rearrangement.", "r²SCAN+rVV10": -0.307, "r²SCAN": -0.319, "PBEsol": -0.27, "LDA": -0.257, "one-shot HSE06": -0.295}, {"member": "2 × (H2O taken up) on each face", "note": "Its record lists doubts.", "r²SCAN+rVV10": -1.465, "r²SCAN": -1.451, "PBEsol": -1.19, "LDA": -1.184, "one-shot HSE06": -1.308}], "agreement": {"margin": 0.03, "all methods": {"on_each_member's_sign": {"agree": 2, "disagree": 0}, "on_each_pair's_order": {"agree": 1, "disagree": 0}}, "r²SCAN against r²SCAN+rVV10": {"on_each_member's_sign": {"agree": 2, "disagree": 0}, "on_each_pair's_order": {"agree": 1, "disagree": 0}, "mean_difference": 0.001, "mean_absolute_difference_as_percent_of_the_mean_size": 1.5, "mean_absolute_difference_in_changes_between_members_as_percent_of_their_mean_size": 2.2}, "PBEsol against r²SCAN+rVV10": {"on_each_member's_sign": {"agree": 2, "disagree": 0}, "on_each_pair's_order": {"agree": 1, "disagree": 0}, "mean_difference": 0.156, "mean_absolute_difference_as_percent_of_the_mean_size": 17.6, "mean_absolute_difference_in_changes_between_members_as_percent_of_their_mean_size": 20.6}, "LDA against r²SCAN+rVV10": {"on_each_member's_sign": {"agree": 2, "disagree": 0}, "on_each_pair's_order": {"agree": 1, "disagree": 0}, "mean_difference": 0.166, "mean_absolute_difference_as_percent_of_the_mean_size": 18.7, "mean_absolute_difference_in_changes_between_members_as_percent_of_their_mean_size": 19.9}, "one-shot HSE06 against r²SCAN+rVV10": {"on_each_member's_sign": {"agree": 2, "disagree": 0}, "on_each_pair's_order": {"agree": 1, "disagree": 0}, "mean_difference": 0.0845, "mean_absolute_difference_as_percent_of_the_mean_size": 9.5, "mean_absolute_difference_in_changes_between_members_as_percent_of_their_mean_size": 12.5}}}, {"quantity": "the segregation energy from the middle to the second layer, in eV for each atom of the first-named dopant", "methods_and_checks": ["Single points, in VASP unless another code is named, on r²SCAN+rVV10 structures that the learned potential PET-MAD searched, at 0 K with static nuclei. One-shot HSE06 is HSE06's energy and levels on r²SCAN+rVV10's orbitals, without self-consistency. Each member is in the lowest form that was found to keep its phase and its dopants' depth, and their sites in those needn't be alike. r²SCAN+rVV10's segregation energies, against 4 estimated from annealed surfaces (Y in ZrO2 and Al2O3, Ca in MgO and Mg in Al2O3): 143% off on average (our mark is 50%), and 3 are too large in size; 4 of 4 have the right sign. This missed our marks. Their trends across dopants, and the solution energies, are unchecked. A search with twice the effort, from another seed, found a lower form, by over 0.05 eV a cell, in 3 of 35 of the dopants' depths that keep their phase. The largest gain was 1.05 eV a cell, or 70% of their mean solution energy."], "members": [{"member": "bare", "note": "Its record lists doubts. With the dopants in the middle, the bonds of a face's layer change by 0.37 Å, though the film passes our mark, so the values that count from it include that rearrangement.", "r²SCAN+rVV10": -0.557, "r²SCAN": -0.557, "PBEsol": -0.543, "LDA": -0.562, "one-shot HSE06": -0.555}, {"member": "2 × (H2O taken up) on each face", "note": "Its record lists doubts.", "r²SCAN+rVV10": -0.132, "r²SCAN": -0.126, "PBEsol": -0.078, "LDA": -0.067, "one-shot HSE06": -0.089}], "agreement": {"margin": 0.03, "all methods": {"on_each_member's_sign": {"agree": 2, "disagree": 0}, "on_each_pair's_order": {"agree": 1, "disagree": 0}}, "r²SCAN against r²SCAN+rVV10": {"on_each_member's_sign": {"agree": 2, "disagree": 0}, "on_each_pair's_order": {"agree": 1, "disagree": 0}, "mean_difference": 0.003, "mean_absolute_difference_as_percent_of_the_mean_size": 0.9, "mean_absolute_difference_in_changes_between_members_as_percent_of_their_mean_size": 1.4}, "PBEsol against r²SCAN+rVV10": {"on_each_member's_sign": {"agree": 2, "disagree": 0}, "on_each_pair's_order": {"agree": 1, "disagree": 0}, "mean_difference": 0.034, "mean_absolute_difference_as_percent_of_the_mean_size": 9.9, "mean_absolute_difference_in_changes_between_members_as_percent_of_their_mean_size": 9.4}, "LDA against r²SCAN+rVV10": {"on_each_member's_sign": {"agree": 2, "disagree": 0}, "on_each_pair's_order": {"agree": 1, "disagree": 0}, "mean_difference": 0.03, "mean_absolute_difference_as_percent_of_the_mean_size": 10.2, "mean_absolute_difference_in_changes_between_members_as_percent_of_their_mean_size": 16.5}, "one-shot HSE06 against r²SCAN+rVV10": {"on_each_member's_sign": {"agree": 2, "disagree": 0}, "on_each_pair's_order": {"agree": 1, "disagree": 0}, "mean_difference": 0.0225, "mean_absolute_difference_as_percent_of_the_mean_size": 6.5, "mean_absolute_difference_in_changes_between_members_as_percent_of_their_mean_size": 9.6}}}, {"quantity": "the segregation energy from the second to the top layer, in eV for each atom of the first-named dopant", "methods_and_checks": ["Single points, in VASP unless another code is named, on r²SCAN+rVV10 structures that the learned potential PET-MAD searched, at 0 K with static nuclei. One-shot HSE06 is HSE06's energy and levels on r²SCAN+rVV10's orbitals, without self-consistency. Each member is in the lowest form that was found to keep its phase and its dopants' depth, and their sites in those needn't be alike. r²SCAN+rVV10's segregation energies, against 4 estimated from annealed surfaces (Y in ZrO2 and Al2O3, Ca in MgO and Mg in Al2O3): 143% off on average (our mark is 50%), and 3 are too large in size; 4 of 4 have the right sign. This missed our marks. Their trends across dopants, and the solution energies, are unchecked. A search with twice the effort, from another seed, found a lower form, by over 0.05 eV a cell, in 3 of 35 of the dopants' depths that keep their phase. The largest gain was 1.05 eV a cell, or 70% of their mean solution energy."], "members": [{"member": "bare", "note": "Its record lists doubts. With the dopants in the middle, the bonds of a face's layer change by 0.37 Å, though the film passes our mark, so the values that count from it include that rearrangement.", "r²SCAN+rVV10": 0.25, "r²SCAN": 0.239, "PBEsol": 0.272, "LDA": 0.304, "one-shot HSE06": 0.259}, {"member": "2 × (H2O taken up) on each face", "note": "Its record lists doubts.", "r²SCAN+rVV10": -1.333, "r²SCAN": -1.325, "PBEsol": -1.111, "LDA": -1.116, "one-shot HSE06": -1.219}], "agreement": {"margin": 0.03, "all methods": {"on_each_member's_sign": {"agree": 2, "disagree": 0}, "on_each_pair's_order": {"agree": 1, "disagree": 0}}, "r²SCAN against r²SCAN+rVV10": {"on_each_member's_sign": {"agree": 2, "disagree": 0}, "on_each_pair's_order": {"agree": 1, "disagree": 0}, "mean_difference": -0.0015, "mean_absolute_difference_as_percent_of_the_mean_size": 1.2, "mean_absolute_difference_in_changes_between_members_as_percent_of_their_mean_size": 1.2}, "PBEsol against r²SCAN+rVV10": {"on_each_member's_sign": {"agree": 2, "disagree": 0}, "on_each_pair's_order": {"agree": 1, "disagree": 0}, "mean_difference": 0.122, "mean_absolute_difference_as_percent_of_the_mean_size": 15.4, "mean_absolute_difference_in_changes_between_members_as_percent_of_their_mean_size": 12.6}, "LDA against r²SCAN+rVV10": {"on_each_member's_sign": {"agree": 2, "disagree": 0}, "on_each_pair's_order": {"agree": 1, "disagree": 0}, "mean_difference": 0.135, "mean_absolute_difference_as_percent_of_the_mean_size": 17.1, "mean_absolute_difference_in_changes_between_members_as_percent_of_their_mean_size": 10.3}, "one-shot HSE06 against r²SCAN+rVV10": {"on_each_member's_sign": {"agree": 2, "disagree": 0}, "on_each_pair's_order": {"agree": 1, "disagree": 0}, "mean_difference": 0.0615, "mean_absolute_difference_as_percent_of_the_mean_size": 7.8, "mean_absolute_difference_in_changes_between_members_as_percent_of_their_mean_size": 6.6}}}, {"quantity": "the solution energy in the middle, against free NH3 and H2O at 0 K, in eV for each atom of the first-named dopant", "methods_and_checks": ["Single points, in VASP unless another code is named, on r²SCAN+rVV10 structures that the learned potential PET-MAD searched, at 0 K with static nuclei. One-shot HSE06 is HSE06's energy and levels on r²SCAN+rVV10's orbitals, without self-consistency. Each member is in the lowest form that was found to keep its phase and its dopants' depth, and their sites in those needn't be alike. r²SCAN+rVV10's segregation energies, against 4 estimated from annealed surfaces (Y in ZrO2 and Al2O3, Ca in MgO and Mg in Al2O3): 143% off on average (our mark is 50%), and 3 are too large in size; 4 of 4 have the right sign. This missed our marks. Their trends across dopants, and the solution energies, are unchecked. A search with twice the effort, from another seed, found a lower form, by over 0.05 eV a cell, in 3 of 35 of the dopants' depths that keep their phase. The largest gain was 1.05 eV a cell, or 70% of their mean solution energy."], "members": [{"member": "bare", "note": "Its record lists doubts. With the dopants in the middle, the bonds of a face's layer change by 0.37 Å, though the film passes our mark, so the values that count from it include that rearrangement.", "r²SCAN+rVV10": 2.971, "r²SCAN": 2.891, "PBEsol": 2.637, "LDA": 2.909, "one-shot HSE06": 2.645}, {"member": "2 × (H2O taken up) on each face", "note": "Its record lists doubts.", "r²SCAN+rVV10": 2.751, "r²SCAN": 2.697, "PBEsol": 2.402, "LDA": 2.622, "one-shot HSE06": 2.455}], "agreement": {"margin": 0.03, "all methods": {"on_each_member's_sign": {"agree": 2, "disagree": 0}, "on_each_pair's_order": {"agree": 1, "disagree": 0}}, "r²SCAN against r²SCAN+rVV10": {"on_each_member's_sign": {"agree": 2, "disagree": 0}, "on_each_pair's_order": {"agree": 1, "disagree": 0}, "mean_difference": -0.067, "mean_absolute_difference_as_percent_of_the_mean_size": 2.3, "mean_absolute_difference_in_changes_between_members_as_percent_of_their_mean_size": 11.8}, "PBEsol against r²SCAN+rVV10": {"on_each_member's_sign": {"agree": 2, "disagree": 0}, "on_each_pair's_order": {"agree": 1, "disagree": 0}, "mean_difference": -0.341, "mean_absolute_difference_as_percent_of_the_mean_size": 11.9, "mean_absolute_difference_in_changes_between_members_as_percent_of_their_mean_size": 6.8}, "LDA against r²SCAN+rVV10": {"on_each_member's_sign": {"agree": 2, "disagree": 0}, "on_each_pair's_order": {"agree": 1, "disagree": 0}, "mean_difference": -0.0955, "mean_absolute_difference_as_percent_of_the_mean_size": 3.3, "mean_absolute_difference_in_changes_between_members_as_percent_of_their_mean_size": 30.5}, "one-shot HSE06 against r²SCAN+rVV10": {"on_each_member's_sign": {"agree": 2, "disagree": 0}, "on_each_pair's_order": {"agree": 1, "disagree": 0}, "mean_difference": -0.311, "mean_absolute_difference_as_percent_of_the_mean_size": 10.9, "mean_absolute_difference_in_changes_between_members_as_percent_of_their_mean_size": 13.6}}}, {"quantity": "the solution energy in the top layer, against free NH3 and H2O at 0 K, in eV for each atom of the first-named dopant", "methods_and_checks": ["Single points, in VASP unless another code is named, on r²SCAN+rVV10 structures that the learned potential PET-MAD searched, at 0 K with static nuclei. One-shot HSE06 is HSE06's energy and levels on r²SCAN+rVV10's orbitals, without self-consistency. Each member is in the lowest form that was found to keep its phase and its dopants' depth, and their sites in those needn't be alike. r²SCAN+rVV10's segregation energies, against 4 estimated from annealed surfaces (Y in ZrO2 and Al2O3, Ca in MgO and Mg in Al2O3): 143% off on average (our mark is 50%), and 3 are too large in size; 4 of 4 have the right sign. This missed our marks. Their trends across dopants, and the solution energies, are unchecked. A search with twice the effort, from another seed, found a lower form, by over 0.05 eV a cell, in 3 of 35 of the dopants' depths that keep their phase. The largest gain was 1.05 eV a cell, or 70% of their mean solution energy."], "members": [{"member": "bare", "note": "Its record lists doubts. With the dopants in the middle, the bonds of a face's layer change by 0.37 Å, though the film passes our mark, so the values that count from it include that rearrangement.", "r²SCAN+rVV10": 2.663, "r²SCAN": 2.572, "PBEsol": 2.366, "LDA": 2.651, "one-shot HSE06": 2.35}, {"member": "2 × (H2O taken up) on each face", "note": "Its record lists doubts.", "r²SCAN+rVV10": 1.286, "r²SCAN": 1.246, "PBEsol": 1.212, "LDA": 1.439, "one-shot HSE06": 1.147}], "agreement": {"margin": 0.03, "all methods": {"on_each_member's_sign": {"agree": 2, "disagree": 0}, "on_each_pair's_order": {"agree": 1, "disagree": 0}}, "r²SCAN against r²SCAN+rVV10": {"on_each_member's_sign": {"agree": 2, "disagree": 0}, "on_each_pair's_order": {"agree": 1, "disagree": 0}, "mean_difference": -0.0655, "mean_absolute_difference_as_percent_of_the_mean_size": 3.3, "mean_absolute_difference_in_changes_between_members_as_percent_of_their_mean_size": 3.7}, "PBEsol against r²SCAN+rVV10": {"on_each_member's_sign": {"agree": 2, "disagree": 0}, "on_each_pair's_order": {"agree": 1, "disagree": 0}, "mean_difference": -0.185, "mean_absolute_difference_as_percent_of_the_mean_size": 9.4, "mean_absolute_difference_in_changes_between_members_as_percent_of_their_mean_size": 16.2}, "LDA against r²SCAN+rVV10": {"on_each_member's_sign": {"agree": 2, "disagree": 0}, "on_each_pair's_order": {"agree": 1, "disagree": 0}, "mean_difference": 0.0705, "mean_absolute_difference_as_percent_of_the_mean_size": 4.2, "mean_absolute_difference_in_changes_between_members_as_percent_of_their_mean_size": 12.0}, "one-shot HSE06 against r²SCAN+rVV10": {"on_each_member's_sign": {"agree": 2, "disagree": 0}, "on_each_pair's_order": {"agree": 1, "disagree": 0}, "mean_difference": -0.226, "mean_absolute_difference_as_percent_of_the_mean_size": 11.4, "mean_absolute_difference_in_changes_between_members_as_percent_of_their_mean_size": 12.6}}}, {"quantity": "the change in the top's vacuum level over the bottom's, with the dopants in the top layer, in eV", "methods_and_checks": [{"for": ["bare"], "about": "Single points, in VASP unless another code is named, on r²SCAN+rVV10 structures that the learned potential PET-MAD searched, at 0 K with static nuclei. One-shot HSE06 is HSE06's energy and levels on r²SCAN+rVV10's orbitals, without self-consistency. Each member is in the lowest form that was found to keep its phase and its dopants' depth, and their sites in those needn't be alike. It hasn't been checked against measurements. A search with twice the effort, from another seed, found a lower form, by over 0.05 eV a cell, in 3 of 35 of the dopants' depths that keep their phase. The largest gain was 1.05 eV a cell, or 70% of their mean solution energy. A doped film often has several nearly tied forms, and which is lowest can change the vacuum's step by 1 eV, or as much as its whole size."}, {"for": ["2 × (H2O taken up) on each face"], "about": "Single points, in VASP unless another code is named, on r²SCAN+rVV10 structures that the learned potential PET-MAD searched, at 0 K with static nuclei. One-shot HSE06 is HSE06's energy and levels on r²SCAN+rVV10's orbitals, without self-consistency. Each member is in the lowest form that was found to keep its phase and its dopants' depth, and their sites in those needn't be alike. It hasn't been checked against measurements. A search with twice the effort, from another seed, found a lower form, by over 0.05 eV a cell, in 3 of 35 of the dopants' depths that keep their phase. The largest gain was 1.05 eV a cell, or 70% of their mean solution energy. With hydrogen on the faces, the levels depend on which of several nearly tied arrangements is lowest. In 33 of our first 94 watered films with several forms, those within 0.1 eV of each other differed by over 0.5 eV in the vacuum's step, and by up to 1.9 eV, or 30% of an ionisation energy. A doped film often has several nearly tied forms, and which is lowest can change the vacuum's step by 1 eV, or as much as its whole size."}], "members": [{"member": "bare", "note": "Its record lists doubts. With the dopants in the middle, the bonds of a face's layer change by 0.37 Å, though the film passes our mark, so the values that count from it include that rearrangement.", "r²SCAN+rVV10": 0.22, "r²SCAN": 0.22, "PBEsol": 0.18, "LDA": 0.16}, {"member": "2 × (H2O taken up) on each face", "note": "Its record lists doubts.", "r²SCAN+rVV10": -0.65, "r²SCAN": -0.65, "PBEsol": -0.6, "LDA": -0.6}], "agreement": {"margin": 0.05, "all methods": {"on_each_member's_sign": {"agree": 2, "disagree": 0}, "on_each_pair's_order": {"agree": 1, "disagree": 0}}, "r²SCAN against r²SCAN+rVV10": {"on_each_member's_sign": {"agree": 2, "disagree": 0}, "on_each_pair's_order": {"agree": 1, "disagree": 0}, "mean_difference": 0.0, "mean_absolute_difference_as_percent_of_the_mean_size": 0.0, "mean_absolute_difference_in_changes_between_members_as_percent_of_their_mean_size": 0.0}, "PBEsol against r²SCAN+rVV10": {"on_each_member's_sign": {"agree": 2, "disagree": 0}, "on_each_pair's_order": {"agree": 1, "disagree": 0}, "mean_difference": 0.005, "mean_absolute_difference_as_percent_of_the_mean_size": 10.3, "mean_absolute_difference_in_changes_between_members_as_percent_of_their_mean_size": 10.3}, "LDA against r²SCAN+rVV10": {"on_each_member's_sign": {"agree": 2, "disagree": 0}, "on_each_pair's_order": {"agree": 1, "disagree": 0}, "mean_difference": -0.005, "mean_absolute_difference_as_percent_of_the_mean_size": 12.6, "mean_absolute_difference_in_changes_between_members_as_percent_of_their_mean_size": 12.6}}}]}